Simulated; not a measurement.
{"formula": "Zr8C3N2", "space_group": "C2/m", "property": "core-level binding energy in X-ray photoemission", "of": {"line": "N 1s"}, "method": {"name": "HSE06 without the valence electrons' spin–orbit coupling, with a core electron lifted to the Fermi level on one atom in a supercell of 52 atoms, and the valence electrons relaxed (ΔSCF)", "program": "dft", "known_error": "In our tests without moments, this calculation in HSE06 missed 25 measured lines of B to Ti by 0.45 eV on average, mostly on the low side."}, "notes": ["The energies are the calculation's own, with no measured line to set their scale. In the supercell, the DFT code's search for a lower state of the electrons was off. Satellites, vibrations and surfaces are left out."], "values": {"binding_energy_from_the_fermi_level_eV": 396.73, "counted_from": "the Fermi level"}, "structure": {"cell": {"a": 11.428, "b": 6.597, "c": 5.742, "beta": 109.82}, "sites": [["Zr", "4i", 0.1203, 0, 0.7411], ["Zr", "4i", 0.3761, 0, 0.2734], ["Zr", "8j", 0.1249, 0.2419, 0.2638], ["C", "2a", 0, 0, 0], ["C", "4h", 0, 0.2507, 0.5], ["N", "4i", 0.2501, 0, 0.5012]], "relaxed_in": "r²SCAN", "starting_structure": "a calculated one from the Alexandria database"}, "ground_state": {"method": "r²SCAN", "program": "dft", "energy_above_hull_meV_per_atom": 27, "magnetic_order": "none"}, "notes_on_the_results": {"notes": ["The same calculation in plain r²SCAN gives 397.05 eV. Part of that difference is the core's own, and alike in all of the element's crystals."]}, "run_times": {"this_property": ["HSE06 single point (13 atoms, 135 k-points): 28 s on 16 vCPUs (AMD EPYC).", "HSE06 ΔSCF core-level binding energy from a ground state and a spin-polarised core-hole run (52 atoms, 32 k-points): 46 min on 32 vCPUs (Intel Xeon).", "r²SCAN single point (13 atoms, 128 k-points): 43 s on 4 vCPUs (Intel Xeon).", "r²SCAN ΔSCF core-level binding energy from a ground state and a spin-polarised core-hole run (52 atoms, 32 k-points): 2.7 min on 16 vCPUs (AMD EPYC).", "Together these used 26 vCPU-hours."]}}